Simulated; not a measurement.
{"subject": "Segregation of P in place of Si to the coincidence interface of Si-terminated CoSi2(111) with Ti(0001)", "series": ["Guests in place of Si at the coincidence interface of Si-terminated CoSi2(111) with Ti(0001), in which the guest changes", "P in place of Si at the interfaces of CoSi2 (fluorite), in which the other material or the faces that meet changes"], "method": "Plane-wave PAW r²SCAN, at a cutoff of 510 eV, with no spin–orbit coupling, zero-point energy or entropy. The periodic cell has 153 sites and one guest for every 0.86 nm² of the interface, 9.9 Å from its images. Its size is fixed, and its second interface, whose atoms are held, is 15.2 Å away across the CoSi2. The learned potential PET-MAD proposed forms at the interface from 46 starts. r²SCAN relaxed 7 of those forms, mostly the likeliest to be lowest. The perfect crystal, in a cell of 96 sites, was searched likewise. Throughout, the perfect crystal included, the guest replaces one Si atom. It may prefer another sort of site, which isn't compared here. A guest beside a vacancy wasn't tried, and a large one may lie lower there. Nor was it tried on the sites of the Ti or inside that, where it may lie lower. Relaxations ran to 0.015 eV/Å, looser than the program's default, on 4 k-points with a Gaussian smearing of 0.25 eV. Each energy is a single point on 30 k-points, at a smearing of 0.15 eV, with a search for lower electronic states, extrapolated to no smearing. In those the program solves a few k-points and interpolates to the rest, which isn't its default, and the search's trials take a coarser mesh. The other cells' meshes are about as dense. The other methods are such single points on r²SCAN's lowest structures, scaled to their own volume of CoSi2: PBEsol (390 eV, lengths × 0.9993) and RPBE (390 eV, lengths × 1.0144). Neighbours are an element's atoms up to 1.25 times as far as its nearest. A Bader charge is left out where the program warned that the basins are ill-defined. A segregation energy is a form's energy less that of the guest's lowest form in the perfect crystal, so a negative one means that the interface binds it. Whether the guest would dissolve or precipitate isn't tested.", "known_errors": "In our tests on 6 cases at interfaces, twice the area moved the lowest segregation energy by 0.04 eV on average (8% of the mean size, and at most 0.11 eV), and the change in the work of separation by 0.07 eV on average (8% of the mean size, and at most 0.18 eV). Harder searches on other potentials found a form over 0.05 eV lower, in the bulk or at the interface, in none of 20 random cases, and on the faces in 4 of 20. None of those tests had a compound wire or SiO2. ", "lab_check": "Too few measurements could be compared to pass or fail our segregation energies at interfaces. Against the only one, a loosely measured enthalpy at Al's interface with Al₂O₃, r²SCAN bound the guest too weakly, by 57% of the measured size.", "clean_interface": {"method": "r²SCAN", "surface_cells_of_wire_and_partner": [7, 12], "angle_between_their_shortest_lattice_vectors_deg": 10.9, "wire_strain_percent": 0, "partner_principal_strains_percent": [-2.2, -2.2], "wire_thickness_A": 15.2, "partner_thickness_A": 9.3, "wire_atoms_in_a_full_layer": 21, "wire_atoms_added_at_the_interface": 0, "wires_outer_layers": [{"atoms": 21, "spacing_from_the_partners_first_layer_A": 2.54}], "pairs_across_the_interface": {"Co-Ti": {"shortest_A": 2.64, "within_3.43_A": {"pairs_per_nm2": 22.2, "mean_A": 2.83}}, "Si-Ti": {"shortest_A": 2.46, "within_3.25_A": {"pairs_per_nm2": 37.4, "mean_A": 2.69}}}, "a_layer_of_the_wire": "It has 3 planes, over which its values are means. The outermost plane is 1.81 Å from the partner's first layer.", "work_of_separation_J_m2": 4.07, "work_of_parting_one_layer_within_the_wire_J_m2": 3.36, "partner": "Every layer of it has distorted, by 0.51 to 0.93 Å.", "doubts": ["Some of these results are doubtful; see the notes after them."], "found_by": "learned potentials' searches over translations and the number of the wire's formula units, with the lowest forms relaxed in r²SCAN. The orientation and termination were chosen, and the interface was kept sharp.", "notes_on_the_results": {"doubts": ["It has an electronic state 0.18 eV a cell below the one in which it was relaxed."]}}, "doubts": ["Some of these results are doubtful; see the notes after them."], "in_the_perfect_crystal": [{"form": "in place of Si", "r²SCAN": {"site_without_the_guest": {"neighbours": "4 Co at a mean 2.30 Å and 6 Si at a mean 2.66 Å", "Voronoi_volume_A3": 13.5}, "guest_to_neighbours_A": {"Co": [2.23, 2.23, 2.24, 2.24], "Si": [2.69, 2.69, 2.69, 2.7, 2.7, 2.7]}, "guest_Voronoi_volume_A3": 13.3, "largest_move_of_the_host_A": 0.07, "guest_Bader_charge_e": -0.36}}], "at_the_interface": [{"form": "in place of Si, 0.9 Å from the plane", "such_places_per_nm2": 3.5, "r²SCAN": {"site_without_the_guest": {"neighbours": "3 Co at a mean 2.27 Å, 4 Ti at a mean 2.69 Å and 3 Si at a mean 2.64 Å", "Voronoi_volume_A3": 13.2}, "guest_to_neighbours_A": {"Co": [2.19, 2.26, 2.28], "Ti": [2.51, 2.54, 2.58, 2.72], "Si": [2.66, 2.73, 2.88]}, "guest_Voronoi_volume_A3": 12.8, "largest_move_of_the_host_A": 0.59, "guest_Bader_charge_e": -1.0}}, {"form": "in place of Si, 0.9 Å from the plane", "such_places_per_nm2": 3.5, "r²SCAN": {"site_without_the_guest": {"neighbours": "3 Co at a mean 2.27 Å, 4 Ti at a mean 2.67 Å and 3 Si at a mean 2.66 Å", "Voronoi_volume_A3": 12.9}, "guest_off_that_site_A": 0.34, "guest_to_neighbours_A": {"Co": [2.17, 2.25, 2.53], "Ti": [2.4, 2.53, 2.57, 2.58], "Si": [2.55, 3.03, 3.1]}, "guest_Voronoi_volume_A3": 12.8, "largest_move_of_the_host_A": 0.58, "guest_Bader_charge_e": -1.13, "segregation_energy_eV": -0.7}}, {"form": "in place of Si, 0.8 Å from the plane (the tightest site)", "such_places_per_nm2": 1.17, "r²SCAN": {"site_without_the_guest": {"neighbours": "3 Co at a mean 2.28 Å, 4 Ti at a mean 2.64 Å and 3 Si at a mean 2.67 Å", "Voronoi_volume_A3": 12.6}, "guest_to_neighbours_A": {"Co": [2.23, 2.23, 2.23], "Ti": [2.53, 2.53, 2.53, 2.65], "Si": [2.76, 2.76, 2.76]}, "guest_Voronoi_volume_A3": 12.2, "largest_move_of_the_host_A": 0.08, "guest_Bader_charge_e": -1.05, "segregation_energy_eV": -0.22}}, {"form": "in place of Si, 2.4 Å from the plane", "such_places_per_nm2": 3.5, "r²SCAN": {"site_without_the_guest": {"neighbours": "4 Co at a mean 2.30 Å, 6 Si at a mean 2.67 Å and 1 Ti at a mean 2.76 Å", "Voronoi_volume_A3": 12.9}, "guest_to_neighbours_A": {"Co": [2.2, 2.24, 2.26, 2.27], "Si": [2.63, 2.64, 2.67, 2.75, 2.78, 2.89], "Ti": [2.71]}, "guest_Voronoi_volume_A3": 12.9, "largest_move_of_the_host_A": 0.58, "guest_Bader_charge_e": -0.44, "segregation_energy_eV": 0.04}}, {"form": "in place of Si, 2.4 Å from the plane (the roomiest site)", "such_places_per_nm2": 3.5, "r²SCAN": {"site_without_the_guest": {"neighbours": "4 Co at a mean 2.34 Å and 6 Si at a mean 2.60 Å", "Voronoi_volume_A3": 13.2}, "guest_to_neighbours_A": {"Co": [2.19, 2.22, 2.31, 2.38], "Si": [2.48, 2.59, 2.65, 2.67, 2.73, 2.75]}, "guest_Voronoi_volume_A3": 13.1, "largest_move_of_the_host_A": 0.57, "guest_Bader_charge_e": -0.43, "segregation_energy_eV": 0.14}}, {"form": "in place of Si, 2.4 Å from the plane", "such_places_per_nm2": 1.17, "r²SCAN": {"site_without_the_guest": {"neighbours": "4 Co at a mean 2.31 Å, 6 Si at a mean 2.66 Å and 1 Ti at a mean 2.87 Å", "Voronoi_volume_A3": 13.0}, "guest_to_neighbours_A": {"Co": [2.2, 2.26, 2.26, 2.26], "Si": [2.64, 2.64, 2.64, 2.78, 2.78, 2.78], "Ti": [2.88]}, "guest_Voronoi_volume_A3": 12.9, "largest_move_of_the_host_A": 0.08, "guest_Bader_charge_e": -0.42, "segregation_energy_eV": 0.15}}], "cohesion": {"method": "The cell is parted between its two materials by 13 Å of vacuum, with a dipole correction, and relaxed. The change in the work of separation is the guest's energy on the faces less that in its lowest form at the interface (Rice and Wang's measure), so a positive one strengthens it and a negative one embrittles it. This is ideal brittle parting, with no plasticity, and it matters only as far as the guest gathers there. r²SCAN relaxed 4 of the potential's forms on the faces. The two materials stay joined at the cell's second interface.", "lab_check": "This sort missed its lab check, of the sign of a guest's effect on adhesion. With the guest in the lowest form that counted on either face, r²SCAN (in some cases r²SCAN+rVV10) had the right sign in 12 of 13 cases where it lowers a measured adhesion, and in 6 of 11 where it raises one (3 of 11 before we found values on oxides' faces unsound, and stopped counting them). With the guest kept on the wire's face those were 9 of 13 and 9 of 11. Most of the measurements are loose, and a bare face can be far more reactive than a real one.", "doubts": ["Some of these results are doubtful; see the notes after them."], "with_the_guest_on_the_face_of_the_wire": {"form": "in place of Si, in the outermost plane of the face of CoSi2", "r²SCAN": {"site_without_the_guest": {"neighbours": "3 Co at a mean 2.27 Å and 3 Si at a mean 2.59 Å"}, "guest_to_neighbours_A": {"Co": [2.22, 2.22, 2.22], "Si": [2.62, 2.62, 2.62]}, "largest_move_of_the_host_A": 0.06, "guest_Bader_charge_e": -0.36, "change_in_work_function_eV": 0.02, "segregation_energy_eV": -0.87}}, "with_the_guest_on_the_face_of_the_other_material": {"form": "1.2 Å beyond the outermost plane of the face of Ti, with one Si site left empty on the other face", "r²SCAN": {"site_without_the_guest": {"neighbours": "3 Co at a mean 2.27 Å and 3 Si at a mean 2.59 Å"}, "guest_to_neighbours_A": {"Ti": [2.43, 2.51, 2.56, 2.66, 2.88]}, "largest_move_of_the_host_A": 1.25, "change_in_work_function_eV": 0.11}}, "notes_on_the_results": {"doubts": ["In r²SCAN, PBEsol and RPBE, on the faces, the cell without the guest is magnetic, and the guest can change its moments.", "The clean CoSi2 parts more easily within itself, so this isn't where the joint would break, and its own atoms may also gain by staying on the other face."]}}, "structure": {"about": "The lowest form at the interface, relaxed in r²SCAN, in Å, from the guest outwards. The interface is normal to z.", "cell": [[9.396, 3.255, 0.0], [-7.517, 6.51, 0.0], [0.0, 0.0, 24.549]], "atoms": "P 0.00 0.00 0.00; Co 1.75 0.98 -0.88; Co -0.12 -2.15 -0.70; Co -1.99 0.90 -0.67; Ti -2.07 -0.98 1.04; Ti 0.35 -1.67 1.89; Ti -0.99 1.26 2.02; Si -0.11 2.10 -1.62; Ti 1.83 0.97 1.76; Si 1.85 -1.22 -1.61; Si -2.03 -1.22 -1.64; Si -1.81 3.01 -0.03; Si 3.58 -0.09 -0.09; Si 1.80 3.11 -0.11; Si 1.82 -3.15 0.01; Si 1.78 0.99 -3.16; Si -1.98 0.97 -3.05; Si -0.10 -2.24 -3.06; Si -1.98 -3.33 -0.02; Ti 2.94 -1.66 2.03; Ti 0.13 3.59 1.88; Si -4.06 -0.14 -0.08; Ti -1.33 -0.52 3.98; Co -0.06 4.28 -0.73; Co -0.12 2.08 -3.87; Co 1.80 -1.19 -3.85; Ti 1.40 -0.52 4.16; Co 3.77 -2.32 -0.65; Si 3.64 2.10 -1.60; Co -1.98 -1.18 -3.87; Ti -3.82 2.04 1.30; Ti 0.03 -4.38 1.24; Co -3.89 -2.30 -0.73; Si -3.84 2.07 -1.56; Si -0.10 -4.36 -1.57; Si -0.09 -0.10 -4.64; Ti 0.80 2.10 4.09; Ti -2.18 -3.17 2.74; Ti -0.17 -2.77 4.43; Si -0.09 4.26 -3.07; Si 3.69 -2.28 -3.04; Ti -2.48 2.74 3.82; Ti -3.82 0.27 3.72; Ti 4.90 1.13 1.89; Si -3.87 -2.27 -3.08; Ti 3.52 1.31 4.10; Co 3.66 2.11 -3.85; Ti 5.46 -1.35 1.15; Co -3.85 2.07 -3.82; Co -0.10 -4.41 -3.84; Si 1.77 3.18 -4.63; Si 5.56 -1.19 -1.60; Si 3.66 -0.08 -4.63; Co -5.77 1.12 -0.67; Si -1.99 3.16 -4.63; Si 1.79 -3.36 -4.62; Si -3.86 -0.09 -4.63; Si -1.98 -3.35 -4.63; Ti 4.66 -1.13 3.98; Ti -5.94 0.05 1.96; Ti -1.06 1.47 6.03; Ti -2.99 -2.59 5.01; Si -0.10 2.07 -6.17; Si 1.79 -1.18 -6.16; Si -5.74 1.02 -3.04; Si -1.97 -1.18 -6.17; Ti 1.79 1.07 6.45; Ti -0.13 -1.17 6.73; Co 5.54 -1.18 -3.85; Ti 2.79 -1.89 5.99; Co -0.09 -0.09 -6.94; Ti -5.22 2.72 3.75; Ti -3.07 -0.65 6.56; Si 3.66 2.08 -6.16; Si -3.86 2.07 -6.14; Si -0.10 -4.43 -6.15; Ti -3.90 2.00 6.23; Ti 0.89 -3.79 6.58; Ti 0.81 3.67 6.78; Co 1.78 3.16 -6.93; Co 3.66 -0.08 -6.93; Co -1.99 3.17 -6.92; Co 1.78 -3.36 -6.91; Co -3.85 -0.09 -6.92; Co -1.98 -3.35 -6.92; Si 1.78 1.00 -7.73; Si -1.97 1.00 -7.69; Si -0.09 -2.27 -7.68; Ti 4.44 0.38 6.72; Ti -5.75 -0.07 6.04; Si 5.54 -1.17 -6.16; Ti -7.26 1.11 4.02; Ti -1.95 -3.36 7.55; Ti 7.13 -1.99 4.45; Si -0.10 4.25 -7.69; Si 3.65 -2.26 -7.69; Ti 0.36 1.60 8.71; Ti 5.55 -2.38 6.52; Si -3.85 -2.26 -7.68; Ti 1.96 -0.55 8.71; Ti -1.80 -0.42 8.91; Ti -2.24 2.19 8.56; Si -0.09 -0.09 -9.23; Ti 3.02 1.91 8.71; Ti 2.75 -3.10 8.56; Si -5.74 0.99 -7.69; Ti -4.56 0.62 8.56; Ti -0.11 -2.35 9.51; Si 1.78 3.15 -9.23; Si 3.65 -0.09 -9.23; Si -1.99 3.15 -9.22; Si 1.79 -3.36 -9.21; Si -3.86 -0.08 -9.22; Si -1.98 -3.35 -9.22; Ti 4.79 -1.41 8.91; Co -0.08 -2.27 -9.98; Co -1.98 1.00 -9.99; Co 1.78 0.99 -10.06; Ti -0.17 4.29 9.51; Ti -3.78 -2.23 9.51; Si -0.02 -0.06 10.79; Co -0.12 4.23 -9.98; Co 3.65 -2.27 -9.99; Co -3.86 -2.24 -9.98; Si -1.95 -1.18 -10.75; Si -0.11 2.08 -10.80; Si 1.79 -1.19 -10.79; Si 1.77 3.07 10.79; Si 3.59 -0.05 10.79; Ti -7.05 1.54 8.91; Si -3.70 -0.06 10.85; Si -2.09 3.27 10.85; Si 1.73 -3.50 10.85; Si -1.98 -3.35 10.88; Co -5.73 0.99 -9.99; Co -0.19 2.11 11.37; Co 1.79 -1.27 11.37; Si 3.67 2.09 -10.79; Si -0.11 -4.46 -10.75; Si -3.86 2.07 -10.79; Co -1.88 -1.21 11.48; Si 5.52 -1.16 -10.75; Co 3.73 2.13 11.37; Co -3.86 2.07 11.39; Co -0.18 -4.51 11.48; Si 1.78 0.99 12.23; Si -0.06 -2.32 -12.22; Si -1.97 0.98 -12.25; Co 5.51 -1.08 11.48; Si -0.16 4.23 -12.22; Si 3.66 -2.26 -12.25; Si -3.84 -2.21 -12.22; Si -5.75 0.98 -12.25"}, "notes_on_the_results": {"doubts": ["In r²SCAN, at the interface, the cell without the guest is magnetic, which may be an artefact."]}, "run_times": ["relaxations with the learned potential PET-MAD, which propose the guest's sites, 3 runs (96 to 153 atoms): 45 to 219 s each on 16 vCPUs (AMD EPYC).", "r²SCAN relaxation, 15 runs (96 to 153 atoms): 68 to 1,814 s each on 8 vCPUs (AMD EPYC, Intel Xeon).", "r²SCAN single point, with a search for lower electronic states, in the DFT code, 2 runs (96 atoms): 477 to 519 s each on 8 vCPUs (AMD EPYC).", "PBEsol stresses of the perfect crystal, for its lattice, in the DFT code (3 atoms): 6 s on 16 vCPUs (AMD EPYC).", "PBEsol single point, with a search for lower electronic states, in the DFT code, 2 runs (96 atoms): 176 to 190 s each on 8 vCPUs (AMD EPYC).", "RPBE stresses of the perfect crystal, for its lattice, in the DFT code (3 atoms): 6 s on 16 vCPUs (AMD EPYC).", "RPBE single point, with a search for lower electronic states, in the DFT code, 2 runs (96 atoms): 163 to 179 s each on 8 vCPUs (AMD EPYC).", "r²SCAN single point, with a search for lower electronic states, in the DFT code (153 atoms): 7,226 s on 16 vCPUs (AMD EPYC).", "r²SCAN single point, with a search for lower electronic states, in the DFT code, 8 runs (153 atoms): 61 to 281 s each on one H100.", "PBEsol single point, with a search for lower electronic states, in the DFT code, 3 runs (153 atoms): 20 to 42 s each on one H100.", "PBEsol single point, with a search for lower electronic states, in the DFT code, 2 runs (153 atoms): 17 to 31 s each on one H200.", "RPBE single point, with a search for lower electronic states, in the DFT code, 3 runs (153 atoms): 32 to 39 s each on one H100.", "RPBE single point, with a search for lower electronic states, in the DFT code, 2 runs (153 atoms): 24 to 29 s each on one H200.", "r²SCAN relaxation (153 atoms): 25 s on one H200.", "r²SCAN relaxation, 7 runs (153 atoms): 28 to 151 s each on one H100.", "r²SCAN single point, with a search for lower electronic states, in the DFT code (153 atoms): 63 s on one H200."]}